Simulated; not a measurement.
{"formula": "Ba2CoWO6", "space_group": "Fm-3m", "property": "relaxed structure and ground state", "method": {"name": "r²SCAN+rVV10", "program": "dft", "spin_orbit_shift_from": {"band gap": "r²SCAN+rVV10+SOC", "formation energy": "r²SCAN+rVV10+SOC"}, "in_general": "The crystal is relaxed with density functional theory in a plane-wave PAW code, using r²SCAN+rVV10, with spin. That is r²SCAN, a meta-GGA functional, with the nonlocal rVV10 term for dispersion forces. DFT starts from a learned potential's guess (PET-MAD or PET-OMat) where that lies near the starting structure, and from the starting structure too where the guess goes far. A few collinear magnetic orders are tried wherever a moment survives, and the relaxation keeps the starting symmetry unless such an order lowers it. All this is at 0 K, for perfectly ordered crystals, without zero-point energy, spin–orbit coupling or a Hubbard U."}, "caution": "Some of these results are doubtful; see the notes after them.", "structure": {"cell": {"a": 8.07}, "sites": [["Ba", "8c", 0.25, 0.25, 0.25], ["Co", "4a", 0, 0, 0], ["W", "4b", 0.5, 0.5, 0.5], ["O", "24e", 0.2611, 0, 0]], "relaxed_in": "r²SCAN+rVV10", "starting_structure": "a measured one from the Crystallography Open Database", "before_relaxation": {"space_group": "Fm-3m", "cell": {"a": 8.108}, "sites": [["Ba", "8c", 0.25, 0.25, 0.25], ["Co", "4a", 0, 0, 0], ["W", "4b", 0.5, 0.5, 0.5], ["O", "24e", 0.2625, 0, 0]]}}, "values": {"volume_Å3_per_atom": 13.14, "density_g_per_cm3": 7.75, "formation_energy_eV_per_atom": -2.688, "cohesive_energy_eV_per_atom": 6.18, "band_gap_eV": 1.0, "least_direct_gap_eV": 1.38, "formation_energy_with_spin_orbit_eV_per_atom": -2.682, "band_gap_with_spin_orbit_eV": 1.0, "magnetic_order": "antiferromagnetic", "net_spin_moment_μB_per_formula_unit": 0.0, "largest_atomic_spin_moment_μB": 2.6}, "measured": ["Measured at an unlisted temperature: a = 8.108 Å (Martínez-Lope et al., European Journal of Inorganic Chemistry, page 2463, 2002; COD 4031514). The relaxed volume is 1.4% smaller. In the measured cell, the relaxed fractional coordinates put every atom within 0.02 Å of its measured place."], "notes_on_the_results": {"notes": ["Relaxed Ba₂CoWO₆: space group Fm-3m, 10 atoms in the primitive cell, 13.14 Å³ per atom, 7.75 g/cm³", "Neighbours: Ba has 12 O at 2.85 Å [BaO₁₂ cuboctahedron]. Co has 6 O at 2.11 Å [CoO₆ octahedron]. W has 6 O at 1.93 Å [WO₆ octahedron]. O has 1 W at 1.93 Å, 1 Co at 2.11 Å (W–O–Co 180°) and 4 Ba at 2.85 Å. The shortest Ba–Co distance is 3.49 Å and Ba–W 3.49 Å.", "Formation energy: −2.688 eV per atom, from bcc Ba (space group Im-3m), ferromagnetic fcc Co (space group Fm-3m, lower in r²SCAN+rVV10 than its usual form), bcc W (space group Im-3m) and O₂ molecules.", "Magnetism: antiferromagnetic, with no net moment. Spins are opposed in half of the Co–Co pairs at 5.71 Å and in all at 8.07 Å. The spins form alternating (111) layers, 4.7 Å apart. The moments within atomic spheres, whose radii are about 0.4 of each atom's shortest bond and so grow with it, are Co ±2.60, O ±0.04 μB.", "This is the lowest state found from eight collinear starts. On the structure to which parallel spins first relaxed, rougher runs with fewer k-points give the states these energies in meV per Co, by the share of Co–Co pairs that are opposed: this order (half at 5.69 Å), −322; 2/3 at 5.69 Å, −191; parallel, 0; no moments, +1161. With each relaxed and with the full k-points, this state lies 12.7 meV per Co below parallel spins. In the list, the states at 0 and +1161 are metals.", "Parallel spins gain 311 meV per Co on leaving the crystal's symmetry, under which the electrons share a degenerate level's orbitals equally. That comes from filling some of those orbitals rather than others, together with the distortion, and mostly from the filling if the atoms hardly move. The comparison of the orders allows for it.", "The list is from before parallel spins gained 311 meV per Co, so its differences hold much of that gain, and aren't couplings of the spins.", "Band gap (r²SCAN+rVV10): 1.00 eV, indirect. The least direct gap is 1.38 eV. That is in the zone of the magnetic cell, which is twice as large as the crystal's primitive cell and folds its bands.", "Band gap in r²SCAN+rVV10, with spin–orbit coupling: 1.00 eV, against 1.00 eV without it.", "Spin moments in μB with the coupling (and without it, on the same k-mesh), started from the ground state's own along c: Co 2.59 (2.60). Orbital moments aren't counted.", "In r²SCAN+rVV10 the coupling raises the formation energy by 0.006 eV per atom, to −2.682."]}, "run_times": {"this_calculation": ["r²SCAN+rVV10 single point, 11 runs: from 3 s (10 atoms, 5×5×5 k-mesh, light settings) to 42 s (10 atoms, 7×7×7 k-mesh, spin-polarised) on 4 vCPUs, summing to 3.0 min.", "r²SCAN+rVV10 single point, 6 runs (20 atoms, spin-polarised): from 9 s (108 k-points, light settings) to 84 s (196 k-points) on 16 vCPUs, summing to 4.5 min.", "r²SCAN+rVV10 relaxation, 5 runs (spin-polarised): from 32 s (10 atoms, 7×7×7 k-mesh, 5 steps) to 2.5 min (20 atoms, 108 k-points, 6 steps) on 16 vCPUs (AMD EPYC), summing to 5.4 min.", "r²SCAN+rVV10 single point with band energies, 2 runs (20 atoms, 392 k-points, spin-polarised): 28 s (bands at 46 k-points) and 31 s (bands at 44 k-points) on 16 vCPUs (AMD EPYC).", "r²SCAN+rVV10+SOC single point with band energies (20 atoms, 36 k-points, bands at 10 k-points): 2.0 min on 16 vCPUs (AMD EPYC).", "Together these used 3.6 vCPU-hours."]}}